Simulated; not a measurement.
{"formula": "YZnSn2", "space_group": "P4/nmm", "property": "shifts of the vibrations at Γ with pressure", "method": {"name": "harmonic modes at Γ, from force constants by perturbation theory in r²SCAN, in cells with 2% less and more volume, with the shape and atoms relaxed", "program": "The DFT code, with our own scripts for the modes and their slopes", "known_error": "In our only test on a metal, Sb, the slope was nearly twice the measured one, while in 14 insulators without moments, half of 62 measured slopes, all under 10 cm⁻¹ per GPa, were met within 0.4."}, "notes": ["A Grüneisen parameter is −d ln ν/d ln V, and a slope is that times the frequency over the bulk modulus, both at zero pressure and 0 K.", "In our tests, two codes' Grüneisen parameters differed by up to 0.15 for lines above 170 cm⁻¹, and mostly by up to 0.4 for those from 90 to 150, and none under 90 was compared. For a line near 90 cm⁻¹ that pressure softens fast, they were −5.9 and −4.4.", "In our tests on 20 non-magnetic metals in r²SCAN, 1.5 times the k-points along each axis changed the highest line's Grüneisen parameter by 3% or less in 18, and by 10 and 14% in the other two.", "The k-points can move a metal's low modes far: in our tests a denser mesh raised one by half in one metal, and made a large imaginary one real in another.", "The values leave out spin–orbit coupling.", "The remaining notes are on the crystal's structure and ground state.", "r²SCAN puts grey tin, the reference for Sn, about 0.1 eV per atom too far below white tin, the metal (against the real difference in Mehl et al., arXiv:2010.07168). So a metal's formation energy can be about 0.1 eV too high for each Sn atom, as our fit to measured intermetallics also finds, with a wide scatter. That changes its energy above the hull only where elemental Sn is a competing phase."], "caution": "Some of these results are doubtful; see the notes after them.", "values": {"highest_mode_slope_cm-1_per_GPa": 4.9, "highest_mode_gruneisen_parameter": 1.76, "least_gruneisen_parameter_of_modes_from_50_cm-1": 1.3, "modes": [{"frequency_cm-1": 52, "symmetry": "Eg", "allowed_in": "Raman", "gruneisen_parameter": 3.3, "slope_cm-1_per_GPa": 2.6, "kinetic_energy_and_motion": "Sn 54%, Zn 28%, Y 18%"}, {"frequency_cm-1": 59, "symmetry": "Eu", "allowed_in": "infrared", "gruneisen_parameter": 2.3, "slope_cm-1_per_GPa": 2.1, "kinetic_energy_and_motion": "Sn 83%"}, {"frequency_cm-1": 63, "symmetry": "A2u", "allowed_in": "infrared", "gruneisen_parameter": 2.2, "slope_cm-1_per_GPa": 2.1, "kinetic_energy_and_motion": "Sn 76%, Y 19%"}, {"frequency_cm-1": 80, "symmetry": "B1g", "allowed_in": "Raman", "gruneisen_parameter": 2.5, "slope_cm-1_per_GPa": 3.0, "kinetic_energy_and_motion": "Sn 100%"}, {"frequency_cm-1": 101, "symmetry": "A1g", "allowed_in": "Raman", "gruneisen_parameter": 1.3, "slope_cm-1_per_GPa": 2.0, "kinetic_energy_and_motion": "Sn 100%"}, {"frequency_cm-1": 113, "symmetry": "Eg", "allowed_in": "Raman", "gruneisen_parameter": 1.7, "slope_cm-1_per_GPa": 3.0, "kinetic_energy_and_motion": "Sn 51%, Zn 29%, Y 20%"}, {"frequency_cm-1": 117, "symmetry": "Eu", "allowed_in": "infrared", "gruneisen_parameter": 1.9, "slope_cm-1_per_GPa": 3.5, "kinetic_energy_and_motion": "Zn 65%, Y 25%"}, {"frequency_cm-1": 121, "symmetry": "Eg", "allowed_in": "Raman", "gruneisen_parameter": 2.1, "slope_cm-1_per_GPa": 3.9, "kinetic_energy_and_motion": "Sn 52%, Zn 27%, Y 22%"}, {"frequency_cm-1": 134, "symmetry": "A2u", "allowed_in": "infrared", "gruneisen_parameter": 1.7, "slope_cm-1_per_GPa": 3.5, "kinetic_energy_and_motion": "Sn 44%, Y 35%, Zn 22%"}, {"frequency_cm-1": 135, "symmetry": "A1g", "allowed_in": "Raman", "gruneisen_parameter": 2.2, "slope_cm-1_per_GPa": 4.6, "kinetic_energy_and_motion": "Y 100%"}, {"frequency_cm-1": 136, "symmetry": "B1g", "allowed_in": "Raman", "gruneisen_parameter": 1.8, "slope_cm-1_per_GPa": 3.7, "kinetic_energy_and_motion": "Zn 100%"}, {"frequency_cm-1": 172, "symmetry": "Eu", "allowed_in": "infrared", "gruneisen_parameter": 1.87, "slope_cm-1_per_GPa": 4.9, "kinetic_energy_and_motion": "Y 49%, Sn 47%"}, {"frequency_cm-1": 174, "symmetry": "A2u", "allowed_in": "infrared", "gruneisen_parameter": 1.66, "slope_cm-1_per_GPa": 4.4, "kinetic_energy_and_motion": "Zn 56%, Y 24%, Sn 20%"}, {"frequency_cm-1": 181, "symmetry": "Eg", "allowed_in": "Raman", "gruneisen_parameter": 1.76, "slope_cm-1_per_GPa": 4.9, "kinetic_energy_and_motion": "Sn 43%, Y 41%, Zn 17%"}], "bulk_modulus_GPa": 65, "percent_change_of_axes_for_1_percent_of_volume": {"a": 0.27, "c": 0.46}}, "structure": {"origin_choice": 2, "cell": {"a": 4.334, "c": 9.9}, "sites": [["Y", "2c", 0.25, 0.25, 0.2497], ["Zn", "2a", 0.75, 0.25, 0], ["Sn", "2b", 0.75, 0.25, 0.5], ["Sn", "2c", 0.25, 0.25, 0.8224]], "relaxed_in": "r²SCAN", "starting_structure": "a calculated one from the Materials Project"}, "ground_state": {"method": "r²SCAN", "program": "dft", "energy_above_hull_meV_per_atom": 32, "magnetic_order": "none"}, "notes_on_the_results": {"notes": ["If it's really a metal, free electrons largely hide the infrared lines.", "A separate calculation of its harmonic spectrum, by frozen waves, found no imaginary mode at its own wavevectors."]}, "run_times": {"this_property": ["r²SCAN relaxation in a fixed cell, 5 runs (8 atoms, 486 k-points): from 9 s (2 steps) to 14 s (4 steps) on 16 vCPUs (AMD EPYC), summing to 56 s.", "r²SCAN DFPT Γ-point phonons with their ground state, 3 runs (8 atoms, 486 k-points): 3.8 to 4.5 min each on 16 vCPUs (AMD EPYC), summing to 13 min.", "Together these used 3.6 vCPU-hours."]}}